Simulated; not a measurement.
{"formula": "Li2TlVSe4", "space_group": "I-42m", "property": "spin–orbit splittings at the band edges", "method": {"name": "r²SCAN with spin–orbit coupling", "program": "dft", "known_error": "In our tests on 11 semiconductors with no atom heavier than tellurium, r²SCAN's split-off energies were typically 5% under the measured ones (in Carrier and Wei, arXiv:cond-mat/0403409), while its gaps are usually too narrow, and its spin splittings have had only one test against measurement (Sakano et al., arXiv:1205.3005)."}, "notes": ["The bands, and so the gap, were made self-consistent with spin–orbit coupling, with no atom moved.", "Coordinates of k are in the reciprocal axes of the conventional cell.", "The remaining notes are on the crystal's structure and ground state.", "Without spin–orbit coupling, a narrow gap in r²SCAN+rVV10 of a compound of Sb, Te, Hg or Tl can be too wide as well as too narrow."], "caution": "Some of these results are doubtful; see the notes after them.", "structure": {"cell": {"a": 6.881, "c": 8.407}, "sites": [["Li", "4d", 0, 0.5, 0.25], ["Tl", "2a", 0, 0, 0], ["V", "2b", 0, 0, 0.5], ["Se", "8i", 0.1905, 0.1905, 0.3425]], "relaxed_in": "r²SCAN+rVV10", "starting_structure": "a calculated one from the Alexandria database"}, "values": {"r²SCAN_gap_without_the_coupling_eV": 0.85, "r²SCAN_gap_with_the_coupling_eV": 0.85, "valence_top_at": "near k = (0.48, 0, 0.52)", "conduction_bottom_at": "zone-boundary point k = (0, 0, 1)", "valence_spin_splitting_meV": 1, "valence_spin_splitting_coefficient_α_eV_Å": 0.1, "conduction_spin_splitting_meV": 0, "conduction_spin_splitting_coefficient_α_eV_Å": "under 0.05"}, "ground_state": {"method": "r²SCAN+rVV10", "program": "dft", "energy_above_hull_meV_per_atom": 62, "magnetic_order": "none"}, "notes_on_the_results": {"notes": ["r²SCAN's gap with the coupling, 0.85 eV, is well under HSE06's with spin–orbit coupling, 1.42, which can make the spin splittings many times too large.", "Without the coupling, neither edge is a threefold level that lies clear of the other bands, so no split-off energy is given.", "Spins at the valence edge: the band's two branches lie 1.0 meV apart. The edge lies 0.018 Å⁻¹ from the zone-boundary point k = (0.5, 0, 0.5), where time reversal makes them meet, and under 1 meV higher than the band there. Near that point they part by 2αk, with a linear coefficient α of 0.10 eV Å along [0 1 0], under 0.05 roughly along [1 0 0], and next to nothing at right angles to both. The edge was found in a direction in which α is under 0.05 eV Å. The spins turn the opposite way to k as k goes round the point, in Dresselhaus's pattern. Their component along any one axis makes up at most 88% of their squared length, with each direction of k weighted by its splitting squared. The points that are equivalent to it, or nearly, have other axes, and over them all the share is 49%. Rashba's pattern makes up 1% of the spins' squared length, with the same weights.", "Spins at the conduction edge: the band's two branches lie within 1 meV of each other. Near the zone-boundary point k = (0, 0, 1) they have no splitting that is linear in k, or one with a coefficient under 0.05 eV Å. The fit gives about 0.017, which is too small to be resolved here."]}, "run_times": {"this_property": ["r²SCAN single point, 2 runs (8 atoms): 10 s (75 k-points) and 16 s (192 k-points) on 4 vCPUs (Intel Xeon).", "r²SCAN single point with band energies, 2 runs (8 atoms, 5×5×5 k-mesh): 14 s (bands at 8 k-points) and 26 s (bands at 67 k-points) on 4 vCPUs (Intel Xeon).", "r²SCAN+SOC single point with band energies (8 atoms, 72 k-points, with a search for the band edges over many further k-points): 27 s on 16 vCPUs (Intel Xeon).", "Together these used 12 vCPU-minutes."]}}